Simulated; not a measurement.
{"formula": "Tl2RuCl4F2", "space_group": "C2/m", "property": "magnetic ordering temperature, exchange couplings and magnons", "method": {"name": "r²SCAN+rVV10 fit to collinear orders' energies, with a classical Monte Carlo", "program": "The DFT code and UppASD 6.0.2", "known_error": "On insulators in our tests, it came within a quarter of the measured ordering temperature for 8 of 17, and was mostly too high."}, "notes": ["The couplings are from the energies of collinear orders, with the relaxed crystal held. 18 runs were made, in cells of up to 36 atoms. The k-meshes have 24 to 60 points.", "The magnons are from linear spin-wave theory without anisotropy.", "The Curie–Weiss temperature is much rougher than an ordering temperature, and can have the wrong sign where couplings compete.", "A coupling's neighbours are the number of such pairs that an atom of its first site has, on average.", "With the same couplings, quantum spins S would have mean-field and Curie–Weiss temperatures (S + 1)/S times as large as these classical ones.", "The values leave out spin–orbit coupling.", "The remaining notes are on the crystal's structure and ground state.", "Without a U, the gap in r²SCAN+rVV10 of a compound with moments on an open d shell can be several times too narrow.", "The magnetic orders were compared without spin–orbit coupling, which is strong on Ru, and can change which is lowest.", "r²SCAN+rVV10 can choose the wrong magnetic order, or give one to a crystal that really has none."], "structure": {"cell": {"a": 10.897, "b": 6.844, "c": 5.465, "beta": 99.79}, "sites": [["Tl", "4i", 0.3346, 0, 0.6915], ["Ru", "2a", 0, 0, 0], ["Cl", "8j", 0.0987, 0.2445, 0.8037], ["F", "4i", 0.1366, 0, 0.2646]], "relaxed_in": "r²SCAN+rVV10", "starting_structure": "a calculated one from the Alexandria database"}, "values": {"neel_temperature_K": 10, "mean_field_temperature_K": 15, "curie_weiss_temperature_K": -18, "model_keeps_the_order": true, "magnon_bandwidth_meV": 4.4, "fastest_magnon_speed_km_per_s": 3.0, "slowest_magnon_speed_km_per_s": 1.2, "mean_spins_with_what_they_induce_μB": {"Ru": 2.0}, "chief_couplings": [{"pair": "Ru–Ru", "distance_Å": 5.46, "neighbours": 2, "spins": "opposed", "J_meV": -0.69}, {"pair": "Ru–Ru", "distance_Å": 6.43, "neighbours": 4, "spins": "opposed", "J_meV": -0.74}, {"pair": "Ru–Ru", "distance_Å": 6.84, "neighbours": 2, "spins": "parallel", "J_meV": -0.2}, {"pair": "Ru–Ru", "distance_Å": 7.82, "neighbours": 4, "spins": "parallel", "J_meV": -0.01}, {"pair": "Ru–Ru", "distance_Å": 8.76, "neighbours": 4, "spins": "opposed", "J_meV": 0.01}, {"pair": "Ru–Ru", "distance_Å": 9.02, "neighbours": 4, "spins": "parallel", "J_meV": 0.02}]}, "ground_state": {"method": "r²SCAN+rVV10", "program": "dft", "energy_above_hull_meV_per_atom": 7, "magnetic_order": "antiferromagnetic"}, "notes_on_the_results": {"notes": ["They are fitted to E = −Σ J e·e over pairs of unit vectors, so a positive J favours parallel spins. There are 6 couplings, out to 9.0 Å, which take in those of longer bonds. The fit misses the energies by 0.01 meV per spin, where those energies span 4.3 meV per spin.", "All of one atom's couplings add up to: Ru +3.92 meV. In such a sum each counts as positive where it favours this order. In the model, parallel spins lie 4.3 meV per spin above this order, with the structure held.", "In the model this order is stable against every small turn, so no spiral, canting or other order lies lower."]}, "run_times": {"this_property": ["r²SCAN+rVV10 single point, 18 runs (spin-polarised): from 7 s (18 atoms, 50 k-points) to 41 s (36 atoms, 24 k-points) on 16 vCPUs, summing to 6.5 min.", "UppASD, classical Heisenberg Monte Carlo temperature scan with the model's ground state and spin waves (2 spins and 20 couplings per cell, supercells of some thousands of spins): 22 s on 16 vCPUs (AMD EPYC).", "Together these used 1.8 vCPU-hours."]}}